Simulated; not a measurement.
{"step": "SiCl3OCH3* → SiCl2OCH3* + Cl*", "face": "NbSi₂(10-12)", "about": "Part of a network of reactions for the thermal atomic layer deposition of NbSi2 on itself. The slab was cut from the crystal at rev-vdW-DF2's lattice (a = 4.810, c = 6.607 Å), and is 7.6 Å thick, with its lowest 52% of atoms held and Si outermost. In rev-vdW-DF2 it had the lowest surface energy, by only 1 to 3%, of 24 endings of 6 low-index faces that aren't polar, each in its smallest cell, at chemical potentials midway between those of the film's equilibria with its two neighbouring solids. In rev-vdW-DF2's tests of this slab with Cl, CO and an adatom, a finer k-mesh than the energies' moved an energy of adsorption by up to 0.006 eV (0.5%), a wider cell (where the site was the same) by 0.01 eV (1.0%), and more held layers by 0.03 eV (2.5%), where the percentages are of those energies' mean size.", "method": "Plane-wave PAW DFT in our DFT code. rev-vdW-DF2 made the structures and vibrations, from starts that learned potentials proposed, and r²SCAN+rVV10, optB88-vdW and RPBE are single points on those structures. optB88-vdW is close kin to rev-vdW-DF2, so their agreement shows little, and RPBE has no dispersion, so it binds large fragments too weakly. A star marks what is adsorbed. Each fragment is alone in its cell on a clean face, where a film that grows is crowded and rough. Energies are electronic, with no zero-point energy unless they say so. The slab is Nb27Si60, with its lowest 45 atoms held, in a cell of 1.53 nm² by 27.5 Å, with a dipole correction. Its k-mesh is 2×2 shifted for structures and 3×3 shifted for energies, which are extrapolated from a Gaussian smearing of 0.2 eV. Each energy had a search for lower electronic states. rev-vdW-DF2's also tested for a magnet, and the other methods have spin only where it found one. Wavenumbers are with the slab held still, so by the reduced mass the stretch of a bond to one of its atoms is too low, by up to about half where that atom is much the lighter. Reactants and products are each at their lowest found, and apart, from runs that aren't among those timed here. For a metal complex that any cycle doses, a whole silane, H2, O2, O3 and N2O, that is only among the forms in which it lands from the gas. Free molecules and solids were relaxed in rev-vdW-DF2 too, in cells and meshes of their own, and each method has one cutoff for them and the slab. Atoms count as bonded within 1.22 times the sum of their covalent radii plus 0.1 Å, and hollows of different stacking aren't told apart.", "search": "The learned potential PET-MAD began 18 scans and 40 guesses with the bonds half made, and refined the lowest, which it also tried at 24 other places. Another learned potential climbed from 32 copies of the lowest tops. DFT tried 4 of the lowest paths, and a lower one may exist. Moves between sites and conformers are taken to be faster than the step. One calculator jumped between all these structures, which is the likely cause of any warning on its trajectory's energy.", "known_errors": ["Against 15 barriers of small molecules on Ru, Rh, Ir and NiAl, derived from measurements (three are those of functionals that match molecular beams, one of them RPBE), the mean absolute error was 0.41 eV (46% of the mean size) in rev-vdW-DF2, 0.50 (55%) in r²SCAN+rVV10, 0.35 (39%) in optB88-vdW and 0.16 (18%) in RPBE. On average rev-vdW-DF2 put the 7 from the gas 0.56 eV (77%) too low, the 5 splittings on the surface 0.29 eV (31%) too low and the 3 recombinations 0.28 eV (22%) too high. In rev-vdW-DF2, 29 differences between them of over 0.2 eV (0.87 on average) were 58% off, and 86% had the right sign. So rev-vdW-DF2 missed our pass mark (0.2 eV and 25%, with differences under 50% off and 85% right in sign). RPBE met it. Trends between faces are barely tested. No measured case had a halogen, a precursor or a large ligand, or was on Mo or a silicide.", "A random 162 steps were searched again on PET-MAD alone, about three times as hard and from another seed. In rev-vdW-DF2 its top was over 0.1 eV lower (about 14% of a typical barrier) in 24, and that much higher in 11. Only 10 of the lower ones were converged saddles that lead to the products, and those were at most 0.5 eV lower.", "As a test of the program alone, VASP made r²SCAN+rVV10 single points on the same structures for 1099 steps of smaller fragments without spin. Its barriers differed from our DFT code's by a mean 0.004 eV (0.6% of their mean size), and by at most 0.03."], "outcome": "The top is a saddle that was converged on DFT's forces, with a negative curvature along its mode. DFT relaxations from its two sides gave the structures before and after it. Those could stop at 0.05 eV/Å, so either may be a shelf and no true minimum. It's the highest point of a path of several stages, not all of which DFT followed. The reactants are still whole on both sides of this saddle, so it only changes how they're bound. A further search went on from there towards the products, and its top lies 0.19 eV lower in rev-vdW-DF2.", "top_above_the_reactants_eV": {"rev-vdW-DF2": 0.48, "r²SCAN+rVV10": 0.53, "optB88-vdW": 0.53, "RPBE": 0.89, "range": "0.41 eV, 67% of their mean size (0.05 eV without RPBE)"}, "top_above_the_free_molecule_eV": {"rev-vdW-DF2": -0.03, "r²SCAN+rVV10": 0.03, "optB88-vdW": -0.1, "RPBE": 1.14, "range": "1.24 eV, 382% of their mean size (0.13 eV without RPBE)", "signs": "differ, but only by RPBE's"}, "reaction_energy_eV": {"rev-vdW-DF2": -1.42, "r²SCAN+rVV10": -1.47, "optB88-vdW": -1.28, "RPBE": -0.93, "range": "0.54 eV, 42% of their mean size (0.19 eV without RPBE)", "signs": "agree"}, "rates": {"about": "By transition-state theory, at kT/h over the highest in free energy of the top and the two sides, with no tunnelling, diffusion or count of equivalent paths. Where two fragments meet, a constant is per site, and is to be multiplied by both coverages. The adsorbate's atoms vibrate harmonically on a rigid slab, with imaginary modes and those under 50 cm⁻¹ raised to that, which understates the entropy of what is loosely bound.", "°C": [200, 300, 400], "forward": {"rev-vdW-DF2_zero_point_change_to_the_top_eV": -0.02, "rev-vdW-DF2_prefactor_over_the_top_at_300_°C_per_s": "1.1e+11", "log10_rate_constant_per_s": {"rev-vdW-DF2": [6.2, 7.0, 7.6], "r²SCAN+rVV10": [5.6, 6.5, 7.2], "optB88-vdW": [5.7, 6.6, 7.3], "RPBE": [1.8, 3.4, 4.6], "range": [4.4, 3.6, 3.0], "range_without_RPBE": [0.6, 0.5, 0.4]}}, "backward": {"rev-vdW-DF2_zero_point_change_to_the_top_eV": 0.0, "rev-vdW-DF2_prefactor_over_the_top_at_300_°C_per_s": "8.6e+11", "log10_rate_constant_per_s": {"rev-vdW-DF2": [-8.3, -4.8, -2.3], "r²SCAN+rVV10": [-9.5, -5.7, -3.1], "optB88-vdW": [-7.3, -4.0, -1.6], "RPBE": [-7.4, -4.0, -1.7], "range": [2.2, 1.7, 1.5], "range_without_RPBE": [2.2, 1.7, 1.5]}}, "from_the_gas": {"about": "Of an ideal gas that is trapped at every collision, and then either leaves or takes this step, on 15 sites a nm².", "collisions_per_site_and_s_at_10_Pa": [6300.0, 5700.0, 5300.0], "log10_chance_per_collision": {"rev-vdW-DF2": [-6.0, -5.9, -5.8], "r²SCAN+rVV10": [-6.6, -6.4, -6.2], "optB88-vdW": [-5.2, -5.2, -5.2], "RPBE": [-18.5, -16.2, -14.5], "range": [13.3, 11.0, 9.3], "range_without_RPBE": [1.4, 1.2, 1.0]}}}, "in_rev-vdW-DF2": {"apart": {"SiCl3OCH3*": "no bond to the slab", "SiCl2OCH3*": "O to 1 Si; Si to 1 Nb and 1 Si", "Cl*": "Cl to 1 Nb and 1 Si"}, "along_the_path": {"before": {"eV_against_the_top_on_the_structures_mesh": -0.4, "parting_Si6–Cl8_Å": 2.05, "bonded": "no bond to the slab"}, "top": {"eV_against_the_top_on_the_structures_mesh": 0.0, "parting_Si6–Cl8_Å": 2.19, "bonded": "O to 1 Nb; Si to 1 Si"}, "after": {"eV_against_the_top_on_the_structures_mesh": -0.24, "parting_Si6–Cl8_Å": 2.23, "bonded": "O to 1 Nb; Si to 1 Si"}}, "at_the_top": {"bonds_to_the_slab_Å": {"O5–Nb(s)": [2.32], "Si6–Si(s)": [2.51]}, "own_bonds_Å": {"C1–H2": 1.1, "C1–H3": 1.1, "C1–H4": 1.1, "C1–O5": 1.46, "O5–Si6": 1.76, "Si6–Cl7": 2.09, "Si6–Cl8": 2.19, "Si6–Cl9": 2.11}, "bader_charge_e": -0.43, "bader_charges_e": {"C1": 0.41, "H2": 0.01, "H3": 0.04, "H4": 0.05, "O5": -1.31, "Si6": 2.5, "Cl7": -0.73, "Cl8": -0.69, "Cl9": -0.72}, "work_function_eV": {"clean": 4.98, "with_it": 5.38}, "d_band_centre_of_the_bonded_atoms_when_clean_eV": 0.64, "largest_move_of_a_slab_atom_Å": 0.12, "wavenumbers_cm-1": "37i 26 43 78 95 107 111 144 165 207 240 251 277 301 425 462 504 563 920 1114 1131 1406 1419 1423 2945 3029 3049", "structure_Å": "C1 0.00 0.00 2.47; H2 -0.51 0.67 1.77; H3 -0.74 -0.64 2.97; H4 0.57 0.58 3.21; O5 0.91 -0.83 1.69; Si6 2.08 -1.96 2.37; Cl7 3.87 -0.89 2.59; Cl8 2.54 -4.08 2.63; Cl9 1.31 -1.86 4.33; Nb(s) 0.70 -0.68 -0.62; Si(s) 2.37 -2.66 -0.02"}}, "notes": ["SiCl3OCH3* is taken as it lands from the gas, with no full bond from its Si to the slab. A form with one may be much lower, and may be the one in which it lands on another face.", "In RPBE the reactant lies above the free molecule at this structure, so that method's rates here mean little."], "run_times": ["a search for a fragment's poses with the learned potential PET-MAD (96 atoms): 750 s on 16 vCPUs (Intel Xeon).", "a search for a step's saddles with the learned potential PET-MAD, 2 runs (96 atoms): 1,313 to 1,375 s each on 16 vCPUs (AMD EPYC).", "rev-vdW-DF2 search for a saddle and its ends in our DFT code, with the learned potential PET-MAD choosing the steps, 3 runs (96 atoms): 709 to 2,099 s each on 16 vCPUs (AMD EPYC).", "rev-vdW-DF2 relaxation of a slab in our DFT code (87 atoms): 33 s on 16 vCPUs (AMD EPYC).", "rev-vdW-DF2 single point on a slab in our DFT code, with a search for lower electronic states, 3 runs (87 to 96 atoms): 26 to 355 s each on 16 vCPUs (AMD EPYC).", "r²SCAN+rVV10 single point on a slab in our DFT code, with a search for lower electronic states, 2 runs (87 to 96 atoms): 167 to 271 s each on 16 vCPUs (AMD EPYC, Intel Xeon).", "optB88-vdW single point on a slab in our DFT code, with a search for lower electronic states, 2 runs (87 to 96 atoms): 63 to 112 s each on 16 vCPUs (AMD EPYC, Intel Xeon).", "RPBE single point on a slab in our DFT code, with a search for lower electronic states, 2 runs (87 to 96 atoms): 49 to 116 s each on 16 vCPUs (AMD EPYC, Intel Xeon).", "searches for saddles and their ends with a learned potential, and not DFT (96 atoms): 11 s on one shared H100.", "rev-vdW-DF2 force constants of an adsorbate by finite differences in our DFT code, 2 runs (96 atoms): 405 to 584 s each on 16 vCPUs (AMD EPYC)."]}